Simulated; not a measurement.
{"formula": "NaGd2RuO6", "space_group": "P2_1/c", "property": "relaxed structure and formation energy", "method": {"name": "r²SCAN", "program": "dft", "known_error": "On oxides and halides in our tests, it missed measured formation enthalpies by 0.07 eV per atom and volumes by 1% on average. Its competing phases and elements may have used any of our builds. Put on one zero, their energies agreed within 0.13 meV per atom in nine of ten, but about one magnetic run in fifty ended in another state."}, "notes": ["A learned potential took the relaxation's first steps, and DFT finished it. No distortion of lower symmetry was looked for, except any that an order of spins or orbitals brings, so the crystal may be unstable against one.", "The hull is built from a list of measured and predicted phases of these elements, in the same method. Most of those were relaxed by a learned potential and then loosely by DFT, which in a few left the potential's cell as it was.", "In our tests the cohesive energies of 22 transition metals missed by 0.4 eV per atom on average, and a compound carries its elements' errors in proportion.", "A label such as O1 counts that element's sites, in the structure's order.", "The formation energy is relative to bcc Na, ferromagnetic hcp Gd, hcp Ru and O₂ molecules.", "Our list of phases has no other structure of this formula, so none was compared.", "Its gap is called direct or indirect in the zone of the magnetic cell, which is twice as large as the crystal's primitive cell and folds its bands.", "The calculation leaves out spin–orbit coupling, which is strong on Ru, and can change or remove the moments, and with them the order and any gap.", "r²SCAN can choose the wrong magnetic order, or give one to a crystal that really has none."], "caution": "Some of these results are doubtful; see the notes after them.", "values": {"formation_energy_eV_per_atom": -2.603, "energy_above_hull_meV_per_atom": 0, "cohesive_energy_eV_per_atom": 5.85, "band_gap_eV": 1.44, "gap_is_direct": false, "least_direct_gap_eV": 1.49, "density_g_per_cm3": 7.17, "volume_Å3_per_atom": 12.38, "magnetic_order": "antiferromagnetic", "kind_of_order_is_decided_in_this_method": true, "net_moment_μB_per_formula_unit": 0.0, "dimensions_of_bonding": 3, "is_polar": false, "nearest_neighbours_Å": {"Ru–O": 1.94, "Na–O": 2.25, "Gd–O": 2.26}, "neighbours": {"Na": "6 O (2 at 2.25, 2 at 2.28 and 2 at 2.30 Å) [NaO₆ octahedron, angles 83 to 97°]", "Gd": "8 O at 2.26 to 2.92 Å [1 more O at 3.39 Å]", "Ru": "6 O (2 at 1.94, 2 at 1.95 and 2 at 1.97 Å) [RuO₆ octahedron]", "O1": "1 Ru at 1.94 Å, 1 Na at 2.25 Å and 3 Gd (1 at 2.31, 1 at 2.60 and 1 at 2.69 Å)", "O2": "1 Ru at 1.97 Å, 1 Na at 2.30 Å and 3 Gd (1 at 2.32, 1 at 2.50 and 1 at 2.92 Å)", "O3": "1 Ru at 1.95 Å, 2 Gd at 2.26 and 2.31 Å and 1 Na at 2.28 Å"}, "shortest_distances_of_other_pairs_Å": {"Na–Gd": 3.14, "Gd–Ru": 3.19, "Gd–Gd": 3.81, "Na–Ru": 3.92}, "lowest_mixture_of_other_formulas": [{"formula": "Gd3RuO7", "space_group": "Pna2_1", "share_of_atoms": 0.733, "formation_energy_eV_per_atom": -2.967, "structure_is_from": "the Materials Project"}, {"formula": "Na3RuO4", "space_group": "C2/m", "share_of_atoms": 0.267, "formation_energy_eV_per_atom": -1.598, "structure_is_from": "the Materials Project"}], "energy_above_that_mixture_meV_per_atom": -1}, "structure": {"cell": {"a": 5.414, "b": 5.839, "c": 9.432, "beta": 123.83}, "sites": [["Na", "2a", 0, 0, 0], ["Gd", "4e", 0.2213, 0.0742, 0.745], ["Ru", "2d", 0.5, 0, 0.5], ["O", "4e", 0.1501, 0.1717, 0.4459], ["O", "4e", 0.2624, 0.7171, 0.4235], ["O", "4e", 0.402, 0.0588, 0.2703]], "relaxed_in": "r²SCAN", "before_relaxation": {"source": "a guess, made by putting other elements into another crystal's structure, and relaxing or resizing it with learned potentials", "space_group": "P2_1/c", "cell": {"a": 5.416, "b": 5.832, "c": 9.448, "beta": 123.88}, "sites": [["Na", "2a", 0, 0, 0], ["Gd", "4e", 0.2213, 0.073, 0.7447], ["Ru", "2d", 0.5, 0, 0.5], ["O", "4e", 0.151, 0.173, 0.4461], ["O", "4e", 0.2612, 0.7176, 0.423], ["O", "4e", 0.4018, 0.06, 0.2706]]}}, "notes_on_the_results": {"notes": ["Through its 6 O, Na shares faces with 2 Gd, edges with 4 Gd, and corners with 2 Gd and 6 Ru. Through its 8 O, Gd shares faces with 1 Na and 1 Ru, edges with 2 Na, 4 Gd and 2 Ru, and corners with 1 Na, 6 Gd and 1 Ru. Through its 6 O, Ru shares faces with 2 Gd, edges with 4 Gd, and corners with 6 Na and 2 Gd.", "The relaxed crystal is itself among the listed phases, one built by analogy with a form of NaPr₂RuO₆.", "Without a U, the gap in r²SCAN of a compound with moments on an open d shell can be several times too narrow."]}, "run_times": {"relaxation_and_ground_state": ["The learned potential PET-OMat, first guess at the structure, which DFT may not use (20 atoms): 9 s on 4 vCPUs (Intel Xeon).", "r²SCAN single point, 17 runs (20 atoms, spin-polarised): from 12 s to 49 s (both of those: 24 k-points, light settings) on 4 vCPUs (Intel Xeon), summing to 6.5 min.", "r²SCAN single point, 9 runs (spin-polarised): from 11 s (40 atoms, 18 k-points, light settings) to 80 s (20 atoms, 160 k-points) on 16 vCPUs, summing to 3.8 min.", "r²SCAN relaxation, 3 runs (spin-polarised, 5 steps): from 11 s (20 atoms, 36 k-points) to 19 s (40 atoms, 24 k-points) on 16 vCPUs (Intel Xeon), summing to 47 s.", "r²SCAN single point with band energies, 2 runs (40 atoms, 80 k-points, spin-polarised): 66 s (bands at 61 k-points) and 1.7 min (bands at 34 k-points) on 16 vCPUs (Intel Xeon).", "Together these used 2.4 vCPU-hours."]}}